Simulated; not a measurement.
{"film": "amorphous Ga–Zn oxide (Ga:Zn = 1:2)", "defect": "one added H", "series": "Added H atoms in amorphous Ga–Zn oxide (Ga:Zn = 1:2), from site to site", "method": "Plane-wave PAW DFT in our DFT code, at the one k-point (¼, ¼, ¼) and at the film's own fixed lattice. r²SCAN found the structures, with the middle of a smooth cutoff at 330 eV in the searches and then at 540 eV. HSE06, DD-PBE0 and HISS are single points at those structures, at 510 eV. DD-PBE0 has 1/ε∞ = 0.302 of exact exchange, by the film's calculated ε∞, and HISS is a double range-separated hybrid. An even number of electrons was relaxed without spin, and then tested for a lower magnetic state in r²SCAN, but in the hybrids only at saddles with a narrow gap. \"HSE06, relaxed\" is no single point, but has each structure converged again in HSE06. At each charge DFT relaxed starting structures about the site, and for a full shell that stayed there a learned potential proposed more. The lowest form at the site was taken, which needn't be the lowest in the cell. Where hops were searched, it then settled, step by step, into any lower minimum that it reaches with its electrons kept, either over less than 0.2 eV or, if that minimum is no hop away, by a way no higher than its lowest hop. Values are for the settled form unless they say otherwise. H was searched throughout one sphere, of radius 3.5 Å about an O, so its forms lie at different places. At +1 it's a hydroxyl. At −1 it was searched as H⁻ on metal, and separately as a hydroxyl beside two electrons that metals trap within 4.2 Å of the H, and a level takes the lower of those in each method unless it says otherwise. That second search mostly began by drawing two metals together as the O between them made way. It had no learned potential, hops or settling, so how fast its form arises is unknown, and charge 0 wasn't started from it. A formation energy has the Fermi level at the conduction edge, counts O from ½O₂ and H from ½H₂ at rest, and has Kumagai and Oba's correction for a charge's images. A level (q/q′) is the Fermi level at which those charges tie. Levels are counted from the same method's conduction edge in the perfect cell, with its atoms at rest, so a negative one is in the gap and a positive one in the band. That edge is at Γ, from a 2×2×2 mesh. Electrons that spread over more than a quarter of the atoms are the band's, and give no value. Atoms' shares and charges, lengths and harmonic wavenumbers are r²SCAN's. A free energy adds the ideal gas and three modes for each atom that comes or goes, and no other change in the film's vibrations or edges. To see whether the glass itself had relaxed, each full shell's form was undone, with any missing O put back in the best of up to 25 holes. A form one hop away wasn't, and may include such a gain. It's the end of one of the lowest few hops, and others may end lower. In, Ga and Zn count as bonded to O within 2.65, 2.35 and 2.5 Å, and to H within 2.45, 2.2 and 2.25. A bond to O is broken or made if it passes that by 0.15 Å on both sides. Coordinates are in Å from the O, the vacant site, the H or the middle of two H.", "film's_making": "The film is modelled by 7 cubic, periodic and stoichiometric cells of 156 atoms, with no surface and no hydrogen of their own. A learned potential cooled each from a melt, at 30 K/ps from 1,900 to 700 K, at no pressure. Most compositions were cooled more slowly, but those like this one then tend to crystallise. 1 more of this film's cells was dropped for beginning to crystallise. r²SCAN relaxed the cells to zero pressure, though a cube keeps a shear stress of about 1 GPa, and aged them: it put a vacancy (neutral, and +2) or a proton at each O, or a hydride beside each metal atom, relaxed, undid that and relaxed again, and kept any form that was over 0.04 eV lower with no O–O or metal–metal bond. A wider search can still find lower ones. A sputtered or ALD film isn't made so, and its structure may differ.", "known_errors": "At 34 sites r²SCAN's search was repeated with twice the effort and another seed. Of their 60 forms, 49 kept their energy within 0.05 eV. Seven came out lower, by up to 0.4 eV (about 30% of r²SCAN's gap), and four higher, by up to 0.75. Forms in five compositions were relaxed again in cells eight times as large, in r²SCAN at the lower cutoff and with no new search. Some bare vacancies then gave their electrons to the band, and fell by 0.4 to 1.5 eV (30% of r²SCAN's gap or more), so the small cell can hold forms that a film wouldn't. They were all three neutral ones whose filled level lay within 0.3 eV of the conduction edge, three of 13 from there to 0.7, and seven of nine at +1 within 0.6, but none of 13 deeper forms. With electrons kept at the defect, 39 levels moved by 0.05 eV (root mean square; 4% of that gap), and 81 formation energies by 0.06, but 20 others, in which more than five atoms move over 0.5 Å, by 0.18 (15%). At the same structures, 16 r²SCAN levels differed in VASP by 0.04 eV, and 40 formation energies by 0.07 (root mean squares; 3 and 5% of the gap). From each method's conduction edge, 29 levels lay on average 0.57 eV higher in r²SCAN than in the RPA with G₀W₀'s edge, and 0.40 higher in HSE06 (19 and 14% of G₀W₀'s gap). DD-PBE0's and HISS's differed from the RPA's by 2 and 5% of it (root mean squares), though their gaps are 17% wider. Those tests were made before the hydroxyl was searched at −1. With about twice the starts its energy stayed within 0.05 eV at 17 of 24 sites, fell at six, by up to 0.3 eV (about 25% of r²SCAN's gap), and rose at one, by 0.4. A site then also starts from the whole cell's other minima, which lowered about one in eight, by a median of 0.3 eV and up to 1.2. Others may be missed by as much. In cells eight times as large, 20 forms with two electrons trapped beside one H were relaxed again too. Five of the nine whose filled level lay over r²SCAN's conduction edge or within 0.3 eV of it gave them to the band, but none of 11 deeper ones. With their electrons kept, their levels moved by 0.05 eV (root mean square; 3% of r²SCAN's gap). With the hydroxyl, 13 r²SCAN levels differed in VASP by 0.02 eV (2% of the gap), and 11 lay on average 0.57 eV over the RPA's, HSE06's 0.36 over, DD-PBE0's 0.04 under and HISS's 0.06 over (19, 12, 1 and 2% of G₀W₀'s gap). The correction for images puts its whole charge at the H, which by a model of two point charges lowers its level by about 0.02 eV.", "lab_check": "We found no measured thermodynamic level or formation energy of this defect in an amorphous film, so those and their trends with composition are unchecked. r²SCAN and HSE06 make H a shallow donor in crystalline ZnO, In₂O₃ and β-Ga₂O₃, as H or muonium is observed to be, while DD-PBE0 and HISS put its (+1/−1) level 0.3 eV under β-Ga₂O₃'s conduction edge. In dense amorphous InGaZnO₄ each method makes the lowest H⁺ stabler than the lowest H⁻ up to the conduction edge, in all eight cells, and in HSE06 no neutral atom was stable at any of 58 sites, as measured carriers and muons imply. A hydroxyl beside two trapped electrons, which was searched after that check, is stabler than the cell's lowest H⁺ at the edge in one of them in DD-PBE0 and HISS, and in none in r²SCAN or HSE06. With no bar set, H⁻'s filled level there (at the 50 or so sites where it stood out from the valence band) was on average 27% shallower in HSE06 than a measured state that grows with H but may be OH's, and 3 to 6% deeper in HISS and DD-PBE0. Five of hydrogen's harmonic wavenumbers in crystalline ZnO and In₂O₃ were 5.3% from measured ones in r²SCAN (root mean square, with the stretches' anharmonicity taken out), which just misses our bar of 5%. HSE06's gap of amorphous InGaZnO₄ is 21% under measured ones, and DD-PBE0's and HISS's are 8 to 9% over.", "cell": {"atoms": "Ga24 Zn48 O84", "side_Å": 12.56, "film's_density_g/cm³": 5.14}, "site": "cell 4, site 120, an O that was chosen at random, apart from its cell's others", "cell's_gap_eV": {"r²SCAN": 1.69, "HSE06": 2.92, "DD-PBE0": 4.14, "HISS": 3.82, "HSE06, relaxed": 2.95}, "calculated_static_permittivity_in_the_correction": 10.6, "charges": [{"charge": "+1", "starting_structures": "55, of which 7 went to another place or bonding", "hydrogen_is": "a hydroxyl", "hydrogen": [{"nearest_O_Å": 0.981, "next_O_Å": 1.87, "between_those_O_Å": 2.81, "nearest_O's_metals": "Zn at 2.00 Å (4 O), Zn at 2.05 Å (4 O), Zn at 2.34 Å (5 O)", "Bader_charge_e": 0.6}], "from_the_chosen_site_Å": 3.32, "film's_change": {"furthest_move": "Zn by 0.73 Å", "move_over_0.5_Å": "1 Zn and 2 O", "bonds_broken": "1 Ga–O and 1 Zn–O", "bonds_made": "1 Ga–O and 1 Zn–O"}, "atoms_within_3.5_Å_xyz": "H 0.00 0.00 0.00; O -0.38 -0.66 0.62; O 0.06 1.50 -1.12; Zn -0.64 -2.09 -0.82; Zn -2.16 0.13 1.05; Ga 1.32 2.22 0.11; O 1.61 1.20 1.63; Zn 0.26 0.21 2.69; O -0.58 -1.41 -2.56; Zn -1.75 2.26 -1.08; Ga 1.10 -2.46 1.77; O 0.80 -3.16 0.10; O 3.01 -1.12 -0.58; Ga 1.40 1.52 -2.56; Zn 3.15 -0.11 1.06; O -3.17 0.99 -0.31; O -1.59 0.86 2.81", "H's_wavenumbers_cm⁻¹": [3425, 1007, 878], "formation_energy_eV": {"r²SCAN": -0.27, "HSE06": -0.03, "DD-PBE0": 0.44, "HISS": 0.21, "HSE06, relaxed": -0.02}, "of_which_the_images'_correction_in_r²SCAN_eV": 0.13, "to_add_for_a_free_energy_eV": {"for its H, against 0.05 bar of H₂": {"100 °C": 0.45}}}, {"charge": "0", "searched_without": "any start from the hydroxyl beside trapped electrons, which with one electron may be a form too, and the lowest", "starting_structures": "2, of which 1 trapped their charge elsewhere in the film and 1 gave electrons to the conduction band", "no_form": "r²SCAN found none here, and the hybrids weren't tried."}, {"charge": "−1", "searched_as": "H⁻ on metal", "starting_structures": "45, of which 8 went to another place or bonding and 4 gave electrons to the conduction band", "hydrogen_is": "H on metal", "hydrogen": [{"nearest_O_Å": 2.591, "its_metals": "Zn at 1.61 Å (3 O), Zn at 1.68 Å (3 O)", "Bader_charge_e": -0.4}], "from_the_chosen_site_Å": 3.16, "film's_change": {"furthest_move": "O by 1.59 Å", "move_over_0.5_Å": "3 O and 1 Zn", "bonds_broken": "4 Zn–O", "bonds_made": "2 Zn–O"}, "atoms_within_3.5_Å_xyz": "H 0.00 0.00 0.00; Zn -1.31 0.45 0.84; Zn -0.01 -1.44 -0.87; O 0.69 2.09 -1.37; O 0.38 -1.16 2.46; Zn 0.97 0.67 2.62; O 0.00 -1.03 -2.71; O 1.45 -2.56 -0.07; O -2.55 1.48 -0.31; O -1.68 -2.49 -0.57; O -0.90 1.38 2.58; O 2.22 1.64 1.47; Zn -1.13 2.70 -1.16; Ga 1.78 -2.00 1.67; O -2.51 -0.86 1.77; Ga 1.88 2.66 -0.04", "H's_wavenumbers_cm⁻¹": [1660, 1074, 596], "formation_energy_eV": {"r²SCAN": 0.69, "HSE06": 0.49, "DD-PBE0": -0.06, "HISS": -0.05, "HSE06, relaxed": 0.47}, "of_which_the_images'_correction_in_r²SCAN_eV": 0.15, "to_add_for_a_free_energy_eV": {"for its H, against 0.05 bar of H₂": {"100 °C": 0.32}}}, {"charge": "−1", "searched_as": "a hydroxyl beside two trapped electrons", "starting_structures": "85, of which 16 gave electrons to the conduction band and 20 went to another place or bonding, but the structure given came from a search of the whole cell, whose runs are in that one's record", "hydrogen_is": "a hydroxyl", "hydrogen": [{"nearest_O_Å": 1.038, "next_O_Å": 1.42, "between_those_O_Å": 2.46, "nearest_O's_metals": "Zn at 1.92 Å (4 O), Zn at 2.01 Å (4 O), Zn at 2.09 Å (5 O)", "Bader_charge_e": 0.62}], "trapped_electrons": {"of_the_highest_filled_level": "Ga with 3 O has 22% (and gains 0.78 e), Zn with 3 O has 17% (and gains 0.43 e)", "closest_of_those_metals": "Ga–Zn at 2.41 Å, against 2.83 in the perfect film"}, "from_the_chosen_site_Å": 3.07, "film's_change": {"furthest_move": "O by 3.15 Å", "move_over_0.5_Å": "11 O and 9 Zn", "bonds_broken": "2 Ga–O and 7 Zn–O", "bonds_made": "2 Ga–O and 6 Zn–O"}, "atoms_within_3.5_Å_xyz": "H 0.00 0.00 0.00; O -0.55 0.81 0.34; O 0.77 -1.09 -0.46; Zn 1.02 1.67 1.04; Zn -2.32 -0.26 0.63; Zn -0.33 -1.06 -2.16; Zn -0.36 -2.50 0.32; Zn -1.51 1.75 -1.15; Ga 2.54 -0.71 -0.32; O -1.81 -1.82 -0.86; O 2.78 0.99 0.48; O -1.13 0.66 -2.70; O 0.01 -2.06 2.22; O -1.96 -0.04 2.71; O 1.52 0.76 2.99; O -3.24 1.08 -0.47; Zn 0.08 -0.54 3.41", "H's_wavenumbers_cm⁻¹": [2323, 1390, 1111], "trapped_electrons'_Kohn–Sham_level_eV": {"r²SCAN": -0.89, "HSE06": -1.67, "DD-PBE0": -2.76, "HISS": -2.3, "HSE06, relaxed": -1.64}, "formation_energy_eV": {"r²SCAN": 0.49, "HSE06": 0.27, "DD-PBE0": -0.25, "HISS": -0.17, "HSE06, relaxed": 0.25}, "of_which_the_images'_correction_in_r²SCAN_eV": 0.09}], "level_(+1/−1)_from_the_conduction_edge_eV": {"r²SCAN": 0.38, "HSE06": 0.15, "DD-PBE0": -0.34, "HISS": -0.19, "HSE06, relaxed": 0.14}, "that_level_with_each_form_at_−1_eV": {"searched as H⁻ on metal": {"r²SCAN": 0.48, "HSE06": 0.26, "DD-PBE0": -0.25, "HISS": -0.13, "HSE06, relaxed": 0.25}, "searched as a hydroxyl beside two trapped electrons": {"r²SCAN": 0.38, "HSE06": 0.15, "DD-PBE0": -0.34, "HISS": -0.19, "HSE06, relaxed": 0.14}}, "stable_charge_at_the_conduction_edge,_before_any_hop": {"r²SCAN": "+1", "HSE06": "+1", "DD-PBE0": "−1", "HISS": "−1", "HSE06, relaxed": "+1"}, "those_methods_agree_on_it": false, "notes": ["At charge +1, the film doesn't go back once the defect is undone, but in r²SCAN stays 0.11 eV over where it began.", "In the second form at −1, the film doesn't go back once the defect is undone, but in r²SCAN stays 1.15 eV over where it began."], "note_on_the_runs": "A run of rough relaxations has up to four, with the time of all and the steps of the longest.", "run_times": ["rough r²SCAN relaxations of a search, in our DFT code, 55 runs (156 to 157 atoms): 64 to 2,165 s each on 4 vCPUs (AMD EPYC, Intel Xeon).", "relaxations with a learned potential, and not DFT, 2 runs (157 atoms): 4 to 5 s each on one shared H100.", "r²SCAN relaxation and single point, in our DFT code, 6 runs (156 to 157 atoms): 131 to 750 s each on 8 vCPUs (AMD EPYC, Intel Xeon).", "single points in HSE06, DD-PBE0, HISS, with the search for lower states, in our DFT code, 4 runs (156 to 157 atoms): 38 to 68 s each on one H100.", "HSE06 relaxation and single point, in our DFT code, 4 runs (156 to 157 atoms): 20 to 31 s each on one H100.", "r²SCAN force constants by finite differences, in our DFT code, 3 runs (157 atoms): 161 to 337 s each on 8 vCPUs (AMD EPYC).", "the molecule H₂ in each method, in our DFT code (2 atoms): 42 s on one H200.", "single points in r²SCAN, HSE06, DD-PBE0, HISS, with the search for lower states, in our DFT code (156 atoms): 116 s on one H100.", "single points in HSE06, with the search for lower states, in our DFT code (156 atoms): 33 s on one H100."]}